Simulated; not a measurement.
{"formula": "AgGaS2", "space_group": "I-42d", "property": "the elastic constants, and the bulk, shear and Young's moduli", "method": {"name": "small strains, starting from the crystal as relaxed in LDA", "program": "our DFT code", "run_in": "LDA", "as_run": ["Our DFT code strained the relaxed crystal, in LDA."], "in_general": "The cell is strained slightly along each independent direction, its atoms are relaxed, and the elastic constants are read from the stresses, in the ground state's own method and magnetic order. The moduli are Hill's means for a dense polycrystal at 0 K. They say how a perfect crystal gives at first, and nothing of when it yields or breaks. Our DFT code, VASP or ABINIT gives the forces and stresses, and our own scripts fit the constants to them. Outside our DFT code they also relax the atoms, and they correct VASP's stress for its cutoff."}, "notes": ["Our DFT code strained the relaxed crystal, in LDA."], "values": {"bulk_modulus_in_GPa": 81, "shear_modulus_in_GPa": 24, "Young's_modulus_in_GPa": 65}, "structure": {"cell": {"a": 5.576, "c": 10.428}, "sites": [["Ag", "4a", 0, 0, 0], ["Ga", "4b", 0, 0, 0.5], ["S", "8d", 0.2798, 0.25, 0.125]], "relaxed_in": "LDA", "starting_structure": "a measured one from the Crystallography Open Database"}, "notes_on_the_results": {"notes": ["Elastic constants in GPa (atoms relaxed under strains of about 1%, x along a and y in the plane of a and b): C₁₁ = 104, C₁₂ = 73.5, C₁₃ = 70.1, C₃₃ = 95.2, C₄₄ = 29.8, C₆₆ = 39.1.", "A polycrystal, by Hill's mean: bulk modulus 81.0 GPa, shear modulus 23.9 GPa, Young's modulus 65.3 GPa, Poisson's ratio 0.37."]}, "run_times": {"this_calculation": ["Our DFT code, LDA relaxation in a fixed cell for the elastic constants, 4 runs (8 atoms, 392 k-points): from 20 s (5 steps) to 84 s (6 steps) on 16 vCPUs (Intel Xeon), summing to 3.5 min.", "Our DFT code, LDA relaxation in a fixed cell for the elastic constants (8 atoms, 392 k-points, 1 step): 11 s on 4 vCPUs (Intel Xeon).", "Our DFT code, LDA single point for the elastic constants (8 atoms, 392 k-points): 8 s on 4 vCPUs (Intel Xeon).", "Together these used 58 vCPU-minutes."]}}